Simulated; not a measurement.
{"formula": "GdRhI", "space_group": "P-3m1", "property": "plasma frequency and Fermi velocity", "method": {"name": "r²SCAN+rVV10", "program": "The DFT code and BoltzTraP2 26.3.1", "known_error": "In our tests on 28 metals, its plasma frequencies missed the measured ones by 13% in the median and were mostly too high, most of all in the magnets Fe and FeSn, at 1.7 and 2.6 times the measured."}, "notes": ["BoltzTraP2 interpolated the bands from 440 irreducible k-points. The sums over the Fermi surface are at 300 K, without spin–orbit coupling. The plasma frequency is Drude's, unscreened. All electrons are taken to have one mean free path λ, which isn't calculated. Correlations that make electrons heavier are left out.", "These are the figures of the magnetic order that is given, and can change much with that order.", "The remaining notes are on the crystal's structure and ground state.", "Without a U, r²SCAN+rVV10 can turn an insulating oxide or halide with moments into a metal."], "caution": "Some of these results are doubtful; see the notes after them.", "values": {"plasma_frequency_eV": 0.71, "rms_fermi_velocity_1e5_m_per_s": 2.12, "resistivity_times_mean_free_path_1e-16_ohm_m2": 288, "lowest_plasma_frequency_eV": 0.69, "highest_plasma_frequency_eV": 0.73, "resistivity_times_mean_free_path_along_best_axis_1e-16_ohm_m2": 246, "resistivity_times_mean_free_path_along_worst_axis_1e-16_ohm_m2": 436}, "structure": {"cell": {"a": 4.27, "c": 11.072}, "sites": [["Gd", "2c", 0, 0, 0.1611], ["Rh", "2d", "1/3", "2/3", 0.0036], ["I", "2d", "1/3", "2/3", 0.6534]], "relaxed_in": "r²SCAN+rVV10", "starting_structure": "a calculated one from the Alexandria database"}, "ground_state": {"method": "r²SCAN+rVV10", "program": "dft", "energy_above_hull_meV_per_atom": 10, "magnetic_order": "antiferromagnetic", "kind_of_order_is_decided_in_this_method": false}, "notes_on_the_results": {"notes": ["The plasma frequency is 0.69 eV in the ab plane and 0.73 along c, with a root mean square of 0.71. On their own k-mesh, these sums have 0.12 states per eV and atom at the Fermi level.", "The resistivity times λ is 246 × 10⁻¹⁶ Ω m² in the ab plane and 436 along c, with a harmonic mean of 288.", "In this method it has few carriers, whose number rests on a slight overlap of the bands, so these figures are only rough.", "The remaining notes are on the crystal's structure and ground state.", "The magnetic order is undecided, since the lowest states are too close to rank with confidence.", "r²SCAN+rVV10 can choose the wrong magnetic order in a metal."]}, "run_times": {"this_property": ["r²SCAN+rVV10 single point with band energies, 5 runs (12 atoms, 288 k-points, spin-polarised): from 52 s (bands at 440 k-points) to 3.0 min (bands at 320 k-points) on 16 vCPUs, summing to 8.6 min.", "BoltzTraP2, band interpolation and Boltzmann transport, 3 runs (12 atoms, 10 bands): from 3 s (72 irreducible k-points) to 3 s (440 irreducible k-points) on 4 vCPUs (AMD EPYC), summing to 9 s.", "Together these used 2.3 vCPU-hours."]}}